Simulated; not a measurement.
{"formula": "Ru3GaAl2", "space_group": "Cmmm", "property": "Bader charges", "method": {"name": "r²SCAN, with Bader's analysis of the density", "program": "our DFT code", "known_error": "In our tests on over 100 crystals, our DFT code's and VASP's mean charges of an element differed by 0.01 e in the median, and by about 0.3 e at most, in perchlorates, where our DFT code's match a calculation with all the electrons."}, "notes": ["Sites are numbered by element in the order of the structure's list, and are given only where an element's atoms differ by 0.05 e or more.", "A Bader charge is not an oxidation state: in a salt it's usually smaller, and in an alloy it also counts how the atoms share the space.", "Our own script averages the atoms' charges, and gives any maximum of the density on a bond between two like atoms of a non-metal or metalloid to those atoms.", "Electrons between the atoms, as in an electride, count as an atom's unless the density has a maximum there."], "values": {"mean_charges_e": {"Ru": -1.54, "Ga": 0.48, "Al": 2.07}, "charges_of_unlike_sites_e": {"Ru1": -1.24, "Ru2": -1.69}, "mean_basin_volumes_Å3": {"Ru": 19.7, "Ga": 10.9, "Al": 5.0}}, "structure": {"cell": {"a": 4.221, "b": 12.676, "c": 2.989}, "sites": [["Ru", "2a", 0, 0, 0], ["Ru", "4i", 0, 0.3343, 0], ["Ga", "2c", 0.5, 0, 0.5], ["Al", "4j", 0, 0.1686, 0.5]], "relaxed_in": "r²SCAN", "starting_structure": "a calculated one from the Alexandria database"}, "ground_state": {"method": "r²SCAN", "program": "our DFT code", "energy_above_hull_meV_per_atom": 0, "magnetic_order": "none"}, "run_times": {"this_property": ["Our DFT code, r²SCAN single point with Bader charges (6 atoms, 1,080 k-points): 23 s on 4 vCPUs (AMD EPYC)."]}}